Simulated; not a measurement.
{"formula": "Cu2CdSnTe2.5S1.5", "space_group": "I-42m", "property": "random alloy", "of": {"alloy": "Cu2CdSn(Te1-xSx)4", "x": 0.375}, "method": {"name": "r²SCAN+rVV10 on a special quasirandom cell of 80 atoms, at 0 K and without the entropy of mixing; the gap is HSE06's without spin–orbit coupling, self-consistent on one k-point, plus what a dense mesh adds in the end members, and with degenerate band edges averaged", "program": "The DFT code, and icet 4.0 for the arrangement", "known_error": "In our tests on 80 compounds of Cu or Ag, HSE06 missed the measured gap by 0.35 eV on average, and was usually too narrow; in 15 alloys, mostly of tetrahedral semiconductors, its bowing was 0.2 eV off on average."}, "notes": ["The distances are means over each shared site's 4 nearest atoms.", "Coordinates of k are in the reciprocal axes of the conventional cell."], "values": {"band_gap_eV": 0.72, "band_gap_with_spin_orbit_eV": 0.65, "gap_type": "direct", "valence_top_at": "Γ", "conduction_bottom_at": "Γ", "gaps_to_the_conduction_edge_at_other_points_eV": {"zone-boundary point k = (0.5, 0.5, 0)": 0.99}, "bowing_at_this_x_eV": 0.56, "bowing_with_spin_orbit_eV": 0.27, "end_members_gaps_in_this_structure_eV": {"Cu2CdSnTe4": 0.71, "Cu2CdSnS4": 1.09}, "mixing_energy_meV_per_atom": 28.9, "interaction_parameter_eV_per_shared_site": 0.246, "formation_energy_eV_per_atom": -0.32, "density_g_per_cm3": 5.77, "volume_Å3_per_atom": 26.11, "volume_above_vegards_law_percent": -0.2, "mean_nearest_neighbour_distances_Å": {"Cu–Te": 2.58, "Cu–S": 2.3, "Cd–Te": 2.81, "Cd–S": 2.58, "Sn–Te": 2.77, "Sn–S": 2.49}}, "structure": {"cell": {"a": 5.955, "c": 11.779}, "sites": [["Cu", "4d", 0, 0.5, 0.25], ["Cd", "2a", 0, 0, 0], ["Sn", "2b", 0, 0, 0.5], [{"Te": 0.625, "S": 0.375}, "8i", 0.2461, 0.2461, 0.3587]], "relaxed_in": "r²SCAN+rVV10", "starting_structure": "one between the relaxed Cu2CdSnTe4 and Cu2CdSnS4, both begun in the structure of Cu2CdSnTe4, which is a calculated one from the Materials Project"}, "ground_state": {"method": "r²SCAN+rVV10", "program": "dft", "energy_above_hull_meV_per_atom": 42}, "notes_on_the_results": {"notes": ["The gap with spin–orbit coupling is HSE06's, less the 0.07 eV that the coupling takes from r²SCAN+rVV10's gap in this cell.", "Among measured and predicted phases the hull is of Cu3SnS4 (I-42m), Cu5Sn2Te7 (C2), CdTe (F-43m) and SnTe (Fm-3m), and lies 13 meV per atom below the end members in this structure, from which the mixing energy is taken.", "The structure is the supercell's average, in Cu2CdSnTe4's symmetry, and the atoms lie up to 0.44 Å from its sites. A learned potential took the relaxation's first steps, and DFT finished it.", "The formation energy is relative to fcc Cu, hcp Cd, grey Sn, orthorhombic S₈ and trigonal Te."]}, "run_times": {"this_property": ["r²SCAN+rVV10 single point, 6 runs (8 atoms): from 6 s (75 k-points, light settings) to 16 s (36 k-points, spin-polarised) on 4 vCPUs (AMD EPYC), summing to 62 s.", "r²SCAN+rVV10 relaxation (8 atoms, 75 k-points, 5 steps): 17 s on 4 vCPUs (AMD EPYC).", "r²SCAN+rVV10 single point with band energies, 3 runs (8 atoms, 5×5×5 k-mesh): from 8 s (bands at 7 k-points) to 16 s (bands at 61 k-points) on 4 vCPUs (AMD EPYC), summing to 35 s.", "r²SCAN+rVV10+SOC single point with band energies (8 atoms, 75 k-points, bands at 8 k-points): 18 s on 16 vCPUs (AMD EPYC).", "r²SCAN+rVV10+SOC single point with density of states (8 atoms, 75 k-points, 600-point k-mesh for the density of states): 4.4 min on 4 vCPUs (Intel Xeon 6975P-C).", "The learned potential PET-MAD, first guess at the structure, which DFT may not use (8 atoms): 10 s on 4 vCPUs (Intel Xeon).", "r²SCAN+rVV10 single point, 7 runs (8 atoms): from 6 s (256 k-points) to 26 s (80 k-points) on 4 vCPUs (AMD EPYC), summing to 93 s.", "r²SCAN+rVV10 relaxation (8 atoms, 147 k-points, 5 steps): 19 s on 4 vCPUs (AMD EPYC).", "r²SCAN+rVV10 relaxation (80 atoms, 2×2×2 k-mesh, 4 steps): 1.9 min on 16 vCPUs (AMD EPYC).", "r²SCAN+rVV10 single point with band energies, 5 runs (8 atoms): from 8 s (10 k-points, bands at 3 k-points) to 22 s (147 k-points, bands at 90 k-points) on 4 vCPUs (AMD EPYC), summing to 68 s.", "r²SCAN+rVV10 single point with band energies (80 atoms, 1 k-point, bands at 2 k-points): 31 s on 16 vCPUs (AMD EPYC).", "The learned potential PET-MAD, relaxations of the shaken end members, with the choice of their supercell (80 atoms): 51 s on 4 vCPUs (Intel Xeon).", "HSE06 single point with band energies, 4 runs (8 atoms, bands at 3 k-points): from 18 s (75 k-points) to 29 s (5×5×5 k-mesh) on 16 vCPUs (AMD EPYC), summing to 88 s.", "icet and the learned potential PET-MAD, search for a special quasirandom structure, and its relaxation to start DFT from (80 atoms): 48 s on 4 vCPUs (Intel Xeon).", "r²SCAN+rVV10+SOC single point with band energies, 2 runs (8 atoms, 10 k-points, bands at 3 k-points): 17 to 29 s each on 4 vCPUs (AMD EPYC).", "r²SCAN+rVV10+SOC single point with band energies (80 atoms, 1 k-point, bands at 1 k-point): 97 s on 16 vCPUs (AMD EPYC).", "HSE06 single point with unfolded bands (80 atoms, 1 k-point, bands at 2 k-points): 23 min on 32 vCPUs (AMD EPYC).", "Together these used 14 vCPU-hours.", "Of these, the runs added for a random alloy's supercell (methods run: r²SCAN+rVV10, a learned potential, HSE06, r²SCAN+rVV10+SOC) used 14 vCPU-hours.", "A calculation may also rest on runs that weren't added for it.", "Its runs, timed or not, include those on its pure end members."]}}